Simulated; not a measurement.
{"title": "SiH₄(g) + H* → SiH₃* + H₂(g), at a surface Si atom on H-covered Si(001)-2×1, strained by −1.5% in its plane", "sort": "exchange with a surface group", "process": "epitaxy on Si from the vapour, or its doping, pretreatment or contamination", "equation": "SiH₄(g) + H* → SiH₃* + H₂(g)", "surface": "H-covered Si(001)-2×1, strained by −1.5% in its plane: rows of dimers, eight to a cell. Each dangling bond bears H. The site is a surface Si atom. In the equation, * marks a group on the surface.", "molecules": ["silane"], "series": [{"series": "exchange with a surface group, as the strain changes (reaction: SiH₄(g) + H* → SiH₃* + H₂(g); crystal: Si; face: (001)-2×1; cover of the other sites: H; at a surface Si atom)", "what_changes": "the strain", "here": "strained by −1.5% in its plane"}, {"series": "exchange with a surface group, as the reaction changes (crystal: Si; face: (001)-2×1; cover of the other sites: H; strain: strained by −1.5% in its plane; at a surface Si atom)", "what_changes": "the reaction", "here": "SiH₄(g) + H* → SiH₃* + H₂(g)"}], "method": {"slab": "The slab has 7 atomic layers, and was built, before its strain, at the bulk's r²SCAN+rVV10 lattice constants. Its lowest two layers are held, as is the underside's ending of H. The top's reconstruction and cover were chosen, and weren't tested against others. For this record DFT relaxed all but the 64 held atoms of the slab's 160 (Si₁₁₂H₄₈), in a periodic cell of 15.14 by 15.14 Å at 90° (2.29 nm²) that is 30 Å high.", "dft": "Plane-wave PAW DFT in our DFT code, with a cutoff of 510 eV (around which the plane waves fade out), the single k-point (0.25, 0.25), Gaussian smearing of 0.02 eV and a dipole correction. Each gas is one molecule in a box, at the same cutoff. Structures were converged on r²SCAN+rVV10's own forces, to 0.03 eV/Å unless a doubt says otherwise, by our optimiser, in which a learned potential only chooses the next point. Each energy is then a single point with a search for lower electronic states, magnetic ones included. The values in HSE06-D3(BJ), rev-vdW-DF2, RPBE and ωB97M-V are such single points on r²SCAN+rVV10's structures, and not those methods' own minima or saddles. RPBE has no dispersion term, so can put a state that dispersion binds, as it does a large adsorbed molecule, far too high.", "search": "Paths were searched with the potential PET-MAD (PET-MAD-S 1.6, learned from r²SCAN without spin), with D3(BJ) added. From 2 choices of reacting atoms it relaxed 112 poses with the bonds half made, tried to climb from 22 of them to saddles, and drove the bonds from 10 other starts, and found 13 paths, repeats included. The choices were of these sorts: the two bonds swap partners; the molecule's Si atom gives one of its own H atoms to the leaving group, and takes the surface's. 5 of the lowest paths were then tried in DFT. The record gives one that runs downhill from the gas if there is one, and otherwise the lowest, preferring those without side reactions. Each saddle has a negative curvature in DFT, and was followed down on both sides. A lower path, or another reaction altogether, may exist. Any barrier between the gas and the path's start wasn't searched for in DFT.", "clusters": "A value “on a cluster” is the slab's in ωB97M-V, plus the named method's less ωB97M-V's on H14Si5, which is cut from each structure around the reacting atoms, with H on its 8 cut bonds. A gas is its own cluster. Those runs are our DFT code's, all-electron and scalar-relativistic, with the functionals in x2c-TZVPPall with added diffuse functions, and with no counterpoise correction. CCSD(T) is on restricted Hartree–Fock orbitals, with a frozen core and frozen natural orbitals, in x2c-TZVPPall, and MP2 adds the step to x2c-QZVPPall with diffuse functions, without extrapolating. Whatever the cluster leaves out, such as most of a molecule's binding by dispersion, stays the hybrid's. As a test of the cut, the change from r²SCAN+rVV10 to ωB97M-V in the barrier differs by 0.01 eV between cluster and slab, or 0% of that value.", "zero_point_terms": "They are harmonic, from the vibrations of 11 atoms at and around the reacting bonds, with all the others held. Each is for r²SCAN+rVV10's own states, and needn't suit a method whose value is between others.", "warnings": "The optimiser's points go through the program's interface for dynamics, which can warn of a trajectory's energy whenever the search jumps to an unrelated structure. A real change of electronic state at a given structure shows against its single point, and is then listed as a doubt."}, "known_errors": ["This sort of step hasn't been checked against measurements. Where 17 of our saddles' energies from the gas were set against experiments, mostly for small molecules on silicon and metals, r²SCAN+rVV10 was off by 0.38 eV on average (70% of their mean size), and too low in 16. On the same structures the error was 0.30 eV (55%) in rev-vdW-DF2, 0.28 eV (51%) in RPBE.", "In 94 random steps of this kind, a second search with two to four times the tries found a path more than 0.1 eV lower, or one with no barrier, in 6, where barriers averaged 1.0 eV. Six slower ones hadn't ended, and neither search can find a mechanism that wasn't among its routes.", "On our structures, mostly of non-metals, VASP's single points repeated 133 of r²SCAN+rVV10's barriers to 0.008 eV on average (1% of their mean size), and 159 reaction energies to 0.012 eV (1%). A finer k-mesh moved such values by under 0.01 eV on average (under 1%), and by 0.17 eV at most.", "Energies are electronic ones, extrapolated to no smearing, with no zero-point, thermal or entropy terms and no spin–orbit coupling. They hold for this slab and coverage, and the slab's size wasn't varied for this case."], "reacting_bonds": {"site_and_mechanism": "the molecule's Si atom gives one of its own H atoms to the leaving group, and takes the surface's", "bonds_to_form": ["Si161–Si11", "Si161–H159", "H163–H162"], "bonds_to_break": ["Si161–H162", "Si161–H163", "Si11–H159"]}, "outcome": "One saddle was found on the path.", "values": [{"quantity": "barrier", "definition": "The energy of the saddle less that of the adsorbed complex. The path itself starts 0.03 eV above the latter, and no barrier between those two was calculated.", "eV": {"r²SCAN+rVV10": 2.39, "CCSD(T) on a cluster": 2.62, "HSE06-D3(BJ)": 2.45, "rev-vdW-DF2": 2.28, "RPBE": 2.2, "ωB97M-V": 2.56}, "agreement": "The slab's 4 methods with dispersion span 0.28 eV, or 12% of r²SCAN+rVV10's value.", "zero_point_term_to_add_eV": {"r²SCAN+rVV10": -0.13}}, {"quantity": "saddle's energy from the gas", "definition": "The energy of the saddle less that of the reactants apart. It's negative where the saddle lies below the gas's level.", "eV": {"r²SCAN+rVV10": 2.21, "CCSD(T) on a cluster": 2.37, "HSE06-D3(BJ)": 2.17, "rev-vdW-DF2": 2.1, "RPBE": 2.38, "ωB97M-V": 2.31}, "agreement": "The slab's 4 methods with dispersion agree on the sign, and span 0.21 eV, or 10% of r²SCAN+rVV10's value. RPBE, without dispersion, has the same sign as r²SCAN+rVV10.", "zero_point_term_to_add_eV": {"r²SCAN+rVV10": -0.09}}, {"quantity": "reverse barrier", "definition": "The energy of the saddle less that of the path's end.", "eV": {"r²SCAN+rVV10": 2.4, "CCSD(T) on a cluster": 2.56, "HSE06-D3(BJ)": 2.5, "rev-vdW-DF2": 2.34, "RPBE": 2.29, "ωB97M-V": 2.45}, "agreement": "The slab's 4 methods with dispersion span 0.16 eV, or 7% of r²SCAN+rVV10's value.", "zero_point_term_to_add_eV": {"r²SCAN+rVV10": -0.03}}, {"quantity": "largest rise", "definition": "Each method's own largest rise from one state to a later one, between the reactants and the products, among the states that it calculated. In r²SCAN+rVV10 it's from the adsorbed complex to the saddle.", "eV": {"r²SCAN+rVV10": 2.39, "CCSD(T) on a cluster": 2.62, "HSE06-D3(BJ)": 2.45, "rev-vdW-DF2": 2.28, "RPBE": 2.38, "ωB97M-V": 2.56}, "agreement": "The slab's 4 methods with dispersion span 0.28 eV, or 12% of r²SCAN+rVV10's value.", "zero_point_term_to_add_eV": {"r²SCAN+rVV10": -0.13}}, {"quantity": "adsorption energy", "definition": "The energy of the adsorbed complex less that of the reactants apart. It's negative where the gas binds, before it reacts. Only places near the reacting sites were searched.", "eV": {"r²SCAN+rVV10": -0.18, "CCSD(T) on a cluster": -0.24, "HSE06-D3(BJ)": -0.28, "rev-vdW-DF2": -0.19, "RPBE": 0.18, "ωB97M-V": -0.25}, "agreement": "The slab's 4 methods with dispersion agree on the sign, and span 0.10 eV, or 56% of r²SCAN+rVV10's value. RPBE, without dispersion, has the opposite sign to r²SCAN+rVV10.", "zero_point_term_to_add_eV": {"r²SCAN+rVV10": 0.04}}, {"quantity": "reaction energy", "definition": "The energy of the products apart less that of the reactants apart. It's negative where the step releases energy. The surface after was relaxed from this path's end, and may not be in its lowest form.", "eV": {"r²SCAN+rVV10": -0.16, "CCSD(T) on a cluster": -0.14, "HSE06-D3(BJ)": -0.28, "rev-vdW-DF2": -0.21, "RPBE": 0.02, "ωB97M-V": -0.09}, "agreement": "The slab's 4 methods with dispersion agree on the sign, and span 0.19 eV, or 119% of r²SCAN+rVV10's value.", "zero_point_term_to_add_eV": {"r²SCAN+rVV10": -0.1}}, {"quantity": "reaction energy before anything leaves", "definition": "The energy of the path's end less that of the reactants apart.", "eV": {"r²SCAN+rVV10": -0.19, "CCSD(T) on a cluster": -0.19, "HSE06-D3(BJ)": -0.33, "rev-vdW-DF2": -0.24, "RPBE": 0.09, "ωB97M-V": -0.14}, "agreement": "The slab's 4 methods with dispersion agree on the sign, and span 0.19 eV, or 100% of r²SCAN+rVV10's value. RPBE, without dispersion, has the opposite sign to r²SCAN+rVV10.", "zero_point_term_to_add_eV": {"r²SCAN+rVV10": -0.05}}, {"quantity": "desorption energy of what leaves", "definition": "The energy of the products apart less that of the path's end. It includes the surface's relaxation afterwards, and no barrier to it was searched for.", "eV": {"r²SCAN+rVV10": 0.03, "CCSD(T) on a cluster": 0.05, "HSE06-D3(BJ)": 0.05, "rev-vdW-DF2": 0.03, "RPBE": -0.06, "ωB97M-V": 0.05}, "agreement": "The slab's 4 methods with dispersion agree on the sign, and span 0.02 eV.", "zero_point_term_to_add_eV": {"r²SCAN+rVV10": -0.05}}], "rate_constants": {"about": "log₁₀ of rates in s⁻¹ over one saddle at one site, by harmonic transition-state theory. Each takes its method's energies, and r²SCAN+rVV10's quantum vibrations of the atoms that the zero-point terms cover, with those under 50 cm⁻¹ raised to that. The spread is that of the methods with dispersion. It isn't the whole error, since tunnelling, other paths, anharmonic motion and the other atoms' entropy are left out. None is given where a barrier is too low for the theory, or from a molecule that the method binds by under 3kT. They haven't been checked against measurements, and aren't rates of growth or etching.", "tables": [{"of": "From the gas over the saddle. It's for a free site and an ideal gas at 1 Torr, and holds while adsorbed molecules mostly desorb again. None is given where they would mostly fill the site.", "rates": [{"celsius": 400, "log10_per_second": {"r²SCAN+rVV10": -11.2, "CCSD(T) on a cluster": -12.3, "HSE06-D3(BJ)": -10.9, "rev-vdW-DF2": -10.3, "RPBE": -12.4, "ωB97M-V": -11.9}, "spread_in_decades": 2.0}, {"celsius": 600, "log10_per_second": {"r²SCAN+rVV10": -7.2, "CCSD(T) on a cluster": -8.2, "HSE06-D3(BJ)": -7.0, "rev-vdW-DF2": -6.6, "RPBE": -8.2, "ωB97M-V": -7.8}, "spread_in_decades": 1.6}, {"celsius": 800, "log10_per_second": {"r²SCAN+rVV10": -4.7, "CCSD(T) on a cluster": -5.5, "HSE06-D3(BJ)": -4.6, "rev-vdW-DF2": -4.2, "RPBE": -5.5, "ωB97M-V": -5.2}, "spread_in_decades": 1.3}, {"celsius": 1000, "log10_per_second": {"r²SCAN+rVV10": -3.0, "CCSD(T) on a cluster": -3.6, "HSE06-D3(BJ)": -2.8, "rev-vdW-DF2": -2.5, "RPBE": -3.7, "ωB97M-V": -3.4}, "spread_in_decades": 1.1}]}, {"of": "From the adsorbed complex over the saddle. The molecule can desorb instead, so this doesn't rank gases by how readily they react.", "rates": [{"celsius": 400, "log10_per_second": {"r²SCAN+rVV10": null, "CCSD(T) on a cluster": -5.1, "HSE06-D3(BJ)": -3.9, "rev-vdW-DF2": null, "RPBE": null, "ωB97M-V": -4.7}}, {"celsius": 600, "log10_per_second": {"r²SCAN+rVV10": null, "CCSD(T) on a cluster": null, "HSE06-D3(BJ)": 0.2, "rev-vdW-DF2": null, "RPBE": null, "ωB97M-V": null}}]}]}, "states": {"about": "All of these are r²SCAN+rVV10's, unless a key names another method. An atom's number is its place in the cell, and a bonded neighbour is any atom within about 1.3 times the sum of the covalent radii, which at a saddle can be a mere contact. Energies count from the surface before the step, with any arriving gas far away. An imaginary wavenumber is from DFT's curvature along a direction that the optimiser's model gave, so its size is a lower limit. Stiff vibrations are the harmonic ones above 1300 cm⁻¹, of the atoms around the reacting bonds alone. Bader's charges are left out where their basins were doubtful, and on a slab with covalent bonds between like atoms, where their signs can mislead. Löwdin's are on another scale, and are too positive by the electrons that their orbitals miss, as their mean shows. A slab's gap and edges are those of the whole thin slab at its k-points, surface states and underside included, so they aren't the material's own. Those points omit Γ, so they can overstate even the slab's gap, and serve only to compare states. Where a molecule has no bound empty level, its LUMO is a state of its box. The dipole is the whole cell's, and is positive where its positive end is on top.", "in_order": [{"state": "the surface before the step", "is": "a minimum", "lengths_Å": {"Si11–H159": 1.49}, "stiff_vibrations_per_cm": [2156, 2163], "bonded_neighbours_Å": {"Si11": "H159 1.49, Si23 2.34, Si27 2.34, Si12 2.40", "H159": "Si11 1.49"}, "loewdin_charges_e": {"Si11": 0.15, "H159": -0.04, "mean of all atoms": 0.04}, "gap_eV": {"r²SCAN+rVV10": 1.93, "HSE06-D3(BJ)": 2.41}, "band_edges_from_the_vacuum_eV": {"r²SCAN+rVV10": {"highest_filled": -5.28, "lowest_empty": -3.35}, "HSE06-D3(BJ)": {"highest_filled": -5.54, "lowest_empty": -3.13}}, "dipole_e_Å": 0.24}, {"state": "the arriving gas", "is": "a molecule of SiH₄", "lengths_Å": {"H163–H162": 2.42, "Si161–H162": 1.48, "Si161–H163": 1.48}, "stiff_vibrations_per_cm": [2237, 2242, 2243, 2244], "bonded_neighbours_Å": {"Si161": "H164 1.48, H163 1.48, H162 1.48, H165 1.48", "H162": "Si161 1.48", "H163": "Si161 1.48"}, "loewdin_charges_e": {"Si161": 0.56, "H162": -0.08, "H163": -0.08, "mean of all atoms": 0.05}, "homo_lumo_gap_eV": {"r²SCAN+rVV10": 8.81, "HSE06-D3(BJ)": 9.0}}, {"state": "the adsorbed complex", "is": "a minimum off the path, the lowest that was found with the gas whole, which may lie at another site", "energy_eV": -0.18, "lengths_Å": {"H163–H162": 2.42, "Si161–H162": 1.48, "Si161–H163": 1.48, "Si161–H159": 2.93, "Si161–H154": 3.07}, "stiff_vibrations_per_cm": [2158, 2165, 2221, 2231, 2236, 2242], "bonded_neighbours_Å": {"H154": "Si10 1.49", "H159": "Si11 1.49", "Si161": "H162 1.48, H163 1.48, H164 1.48, H165 1.48", "H162": "Si161 1.48", "H163": "Si161 1.48"}, "loewdin_charges_e": {"H154": -0.06, "H159": -0.06, "Si161": 0.53, "H162": -0.08, "H163": -0.07, "mean of all atoms": 0.04}, "gap_eV": {"r²SCAN+rVV10": 1.93, "HSE06-D3(BJ)": 2.41}, "dipole_e_Å": 0.24}, {"state": "the path's start", "is": "a minimum", "energy_eV": -0.14, "lengths_Å": {"Si161–Si11": 4.05, "Si161–H159": 3.02, "H163–H162": 2.42, "Si161–H162": 1.48, "Si161–H163": 1.48, "Si11–H159": 1.49}}, {"state": "the saddle", "is": "a saddle", "energy_eV": 2.21, "lengths_Å": {"Si161–Si11": 3.74, "Si161–H159": 2.84, "H163–H162": 1.15, "Si161–H162": 1.52, "Si161–H163": 1.65, "Si11–H159": 1.49}, "angles_deg": {"H162–Si161–Si11": 149, "H163–Si161–Si11": 169, "H159–Si11–Si161": 43, "H162–Si161–H159": 169, "H163–Si161–H159": 148, "Si11–H159–Si161": 116, "Si161–H162–H163": 75, "Si161–H163–H162": 63}, "imaginary_wavenumber_per_cm": 1053, "stiff_vibrations_per_cm": [1677, 2121, 2142, 2167, 2207, 2229], "bonded_neighbours_Å": {"Si11": "H159 1.49, Si27 2.34, Si23 2.34, Si12 2.41", "H159": "Si11 1.49", "Si161": "H165 1.49, H164 1.49, H162 1.52, H163 1.65", "H162": "Si161 1.52", "H163": "Si161 1.65"}, "loewdin_charges_e": {"Si11": 0.15, "H159": -0.06, "Si161": 0.13, "H162": 0.08, "H163": 0.11, "mean of all atoms": 0.04}, "gap_eV": {"r²SCAN+rVV10": 1.93, "HSE06-D3(BJ)": 2.4}, "dipole_e_Å": 0.28}, {"state": "the path's end", "is": "a minimum", "energy_eV": -0.19, "lengths_Å": {"Si161–Si11": 2.34, "Si161–H159": 1.49, "H163–H162": 0.74, "Si161–H162": 3.68, "Si161–H163": 3.33, "Si11–H159": 3.15}, "stiff_vibrations_per_cm": [2162, 2196, 2206, 2213, 4403], "bonded_neighbours_Å": {"Si11": "Si161 2.34, Si27 2.34, Si23 2.35, Si12 2.41", "H159": "Si161 1.49", "Si161": "H165 1.49, H164 1.49, H159 1.49, Si11 2.34", "H162": "H163 0.74", "H163": "H162 0.74"}, "loewdin_charges_e": {"Si11": 0.0, "H159": -0.07, "Si161": 0.4, "H162": 0.03, "H163": 0.04, "mean of all atoms": 0.04}, "gap_eV": {"r²SCAN+rVV10": 1.93, "HSE06-D3(BJ)": 2.41}, "dipole_e_Å": 0.24}, {"state": "the surface after the step", "is": "a minimum", "lengths_Å": {"Si161–Si11": 2.34, "Si161–H159": 1.49, "Si11–H159": 3.18}, "stiff_vibrations_per_cm": [2153, 2201, 2211, 2212], "bonded_neighbours_Å": {"Si11": "Si161 2.34, Si27 2.34, Si23 2.34, Si12 2.40", "H159": "Si161 1.49", "Si161": "H165 1.49, H164 1.49, H159 1.49, Si11 2.34"}, "loewdin_charges_e": {"Si11": 0.0, "H159": -0.07, "Si161": 0.41, "mean of all atoms": 0.04}, "gap_eV": {"r²SCAN+rVV10": 1.93, "HSE06-D3(BJ)": 2.41}, "band_edges_from_the_vacuum_eV": {"r²SCAN+rVV10": {"highest_filled": -5.29, "lowest_empty": -3.36}, "HSE06-D3(BJ)": {"highest_filled": -5.55, "lowest_empty": -3.14}}, "dipole_e_Å": 0.23}, {"state": "the leaving gas", "is": "a molecule of H₂", "lengths_Å": {"H163–H162": 0.74}, "stiff_vibrations_per_cm": [4431], "bonded_neighbours_Å": {"H162": "H163 0.74", "H163": "H162 0.74"}, "loewdin_charges_e": {"H162": 0.04, "H163": 0.04, "mean of all atoms": 0.04}, "homo_lumo_gap_eV": {"r²SCAN+rVV10": 10.91, "HSE06-D3(BJ)": 11.49}}]}, "structures": {"about": "Positions in Å of the reacting groups and the atoms that hold them, with the vacuum along +z. The slab is periodic in its plane, so two bonded atoms may be printed a cell apart. The minima and saddles are r²SCAN+rVV10's.", "the path's start": "Si11 8.26 7.58 15.09; Si12 10.67 7.58 15.10; Si23 7.67 5.68 13.86; Si27 7.67 9.47 13.85; H159 7.69 7.60 16.47; Si161 8.89 6.11 18.81; H162 9.53 5.62 17.57; H163 9.45 5.37 19.97; H164 9.17 7.56 18.96; H165 7.43 5.89 18.74", "the saddle": "Si11 8.27 7.58 15.09; Si12 10.67 7.58 15.10; Si23 7.67 5.67 13.87; Si27 7.67 9.47 13.84; H159 7.68 7.62 16.46; Si161 9.02 6.04 18.41; H162 9.83 5.05 19.23; H163 9.19 5.61 19.99; H164 9.36 7.39 18.94; H165 7.60 5.74 18.69", "the path's end": "Si11 8.25 7.58 15.11; Si12 10.66 7.57 15.10; Si23 7.67 5.68 13.86; Si27 7.68 9.46 13.83; H159 6.00 8.52 17.10; Si161 7.26 7.73 17.23; H162 9.95 5.35 18.05; H163 9.64 5.81 18.54; H164 8.16 8.44 18.18; H165 6.94 6.39 17.78"}, "run_times": ["relaxations with the learned potential PET-MAD and D3(BJ) (160 atoms): 22 s on 8 vCPUs (AMD EPYC).", "search for the step's paths with the learned potential PET-MAD and D3(BJ) (165 atoms): 3,446 s on 16 vCPUs (Intel Xeon).", "r²SCAN+rVV10 relaxation in our DFT code, with the learned potential PET-MAD choosing the steps, 4 runs (160 to 165 atoms): 52 to 164 s each on 16 vCPUs (AMD EPYC, Intel Xeon).", "r²SCAN+rVV10 single point in our DFT code, with a search for lower electronic states, 7 runs (160 to 165 atoms): 110 to 234 s each on 16 vCPUs (AMD EPYC).", "r²SCAN+rVV10 relaxation of a molecule in our DFT code, with the learned potential PET-MAD choosing the steps, 2 runs (2 to 5 atoms): 19 to 31 s each on 8 vCPUs (AMD EPYC, Intel Xeon).", "r²SCAN+rVV10 single point of a molecule in our DFT code, with a search for lower electronic states, 2 runs (2 to 5 atoms): 20 to 36 s each on 8 vCPUs (AMD EPYC, Intel Xeon).", "r²SCAN+rVV10 search for saddles and their ends in our DFT code, with the learned potential PET-MAD choosing the steps (165 atoms): 1,613 s on 16 vCPUs (AMD EPYC).", "rev-vdW-DF2 single point of a molecule in our DFT code, with a search for lower electronic states, 2 runs (2 to 5 atoms): 10 to 26 s each on 8 vCPUs (AMD EPYC, Intel Xeon).", "RPBE single point of a molecule in our DFT code, with a search for lower electronic states, 2 runs (2 to 5 atoms): 6 to 11 s each on 8 vCPUs (AMD EPYC, Intel Xeon).", "HSE06-D3(BJ) single point of a molecule in our DFT code, with a search for lower electronic states, 2 runs (2 to 5 atoms): 15 to 19 s each on 8 vCPUs (AMD EPYC, Intel Xeon).", "ωB97M-V single point of a molecule in our DFT code, with a search for lower electronic states, 2 runs (2 to 5 atoms): 37 to 72 s each on 8 vCPUs (AMD EPYC, Intel Xeon).", "rev-vdW-DF2 single point in our DFT code, with a search for lower electronic states (160 atoms): 292 s on 16 vCPUs (Intel Xeon).", "RPBE single point in our DFT code, with a search for lower electronic states (160 atoms): 88 s on 16 vCPUs (Intel Xeon).", "HSE06-D3(BJ) single point in our DFT code, with a search for lower electronic states (160 atoms): 632 s on 16 vCPUs (AMD EPYC).", "a run of our DFT code that needed more memory, 2 runs (160 to 163 atoms): 930 to 2,297 s each on 16 vCPUs (AMD EPYC, Intel Xeon).", "ωB97M-V single point in our DFT code, with a search for lower electronic states (160 atoms): 6,197 s on 32 vCPUs (Intel Xeon).", "rev-vdW-DF2 single points on 4 structures in our DFT code, with a search for lower electronic states (165 atoms): 800 s on 16 vCPUs (Intel Xeon).", "RPBE single points on 4 structures in our DFT code, with a search for lower electronic states (165 atoms): 869 s on 16 vCPUs (Intel Xeon).", "HSE06-D3(BJ) single points on 4 structures in our DFT code, with a search for lower electronic states (165 atoms): 2,561 s on 16 vCPUs (AMD EPYC).", "ωB97M-V single points on 4 structures in our DFT code, with a search for lower electronic states (165 atoms): 9,553 s on 32 vCPUs (AMD EPYC 9755).", "r²SCAN+rVV10 force constants by finite differences in our DFT code, 5 runs (160 to 165 atoms): 714 to 2,102 s each on 16 vCPUs (AMD EPYC, Intel Xeon).", "r²SCAN+rVV10 force constants by finite differences in our DFT code, 2 runs (2 to 5 atoms): 48 to 58 s each on 8 vCPUs (AMD EPYC, Intel Xeon).", "single points of a molecule or a capped cluster in HSE06-D3(BJ), ωB97M-V, r²SCAN+rVV10, in a triple-zeta basis, in our DFT code, 7 runs (2 to 19 atoms): 3 to 34 s each on 8 vCPUs (AMD EPYC, AMD EPYC 9755, Intel Xeon).", "CCSD(T) of a molecule or a capped cluster in a triple-zeta basis, with MP2 in a quadruple-zeta one, in our DFT code, 7 runs (2 to 19 atoms): 4 to 507 s each on 8 vCPUs (AMD EPYC, AMD EPYC 9755, Intel Xeon)."]}